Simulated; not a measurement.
{"formula": "Bi3InTa4O16", "space_group": "P1", "property": "orbital make-up of the electronic states", "method": {"name": "r²SCAN, with Löwdin's projections of the states", "program": "our DFT code", "known_error": "In our tests on 61 crystals, our DFT code and VASP agreed within 0.05 eV on a centre and 1 point on a share nine times in ten, but another choice of orbitals often changes a share by 10 to 60% of itself, and typically moves a centre by 0.1 eV, or by 0.3 for an early metal's d and 0.7 for a metal's p."}, "notes": ["Our DFT code projects the states on free atoms' orbitals, made orthogonal by Löwdin's method, and our own script averages over energy, so counts and shares are approximate.", "A shell's centre is the mean energy of the middle 80% of its filled states, over all its element's atoms, and its marks are the means around their 10% and 90% points. Its count includes its share of the bonds, so a formally empty shell has one too.", "What a shell has below the lowest energy that is counted, as in the 2s bands of N, O and F, is left out, so its count can be short.", "Energies are from the valence-band top, and states are counted down to −12 eV, or −17 for Bi 6s and In 5s. A shell may have gaps between its marks, so its centre is a mean and needn't be a level. Weight in a distant band can pull a mark far out, and the centre too.", "The shares of the highest filled and the lowest empty state are means over any states that are degenerate with them. Those within 0.3 eV can differ, since a flatter band nearby can outweigh that state.", "The rest of the states lies in shells that aren't named, such as most elements' outer s, or in no orbital, as between the atoms. Most metals' empty p shells aren't projected on, so their neighbours' counts and shares take in part of that weight.", "These states are calculated without spin–orbit coupling, which would split Bi 6p, In 5p and Ta 5d.", "The remaining notes are on the crystal's structure and ground state.", "With spin–orbit coupling a gap in r²SCAN is usually too narrow, so it needn't be nearer the real one than the gap without."], "values": {"filled_shells": {"Bi 6s": {"electrons_per_atom": 1.8, "centre_eV": -7.8, "lower_mark_eV": -9.9, "upper_mark_eV": -0.5}, "Bi 6p": {"electrons_per_atom": 1.2, "centre_eV": -3.83, "lower_mark_eV": -5.4, "upper_mark_eV": -1.5}, "In 5s": {"electrons_per_atom": 0.5, "centre_eV": -5.27, "lower_mark_eV": -5.9, "upper_mark_eV": -2.8}, "In 5p": {"electrons_per_atom": 0.7, "centre_eV": -3.75, "lower_mark_eV": -5.3, "upper_mark_eV": -1.8}, "Ta 5d": {"electrons_per_atom": 2.3, "centre_eV": -4.11, "lower_mark_eV": -5.6, "upper_mark_eV": -2.0}, "O 2p": {"electrons_per_atom": 4.9, "centre_eV": -2.78, "lower_mark_eV": -5.2, "upper_mark_eV": -1.0}}, "shares_within_0.3_eV_of_the_valence_band_top_percent": {"O 2p": 74, "Bi 6s": 16, "Bi 6p": 4, "Ta 5d": 3, "the rest": 2}, "shares_within_0.3_eV_of_the_conduction_band_bottom_percent": {"Ta 5d": 61, "In 5s": 14, "O 2p": 11, "Bi 6p": 7, "In 5p": 1, "the rest": 6}, "shares_of_the_highest_filled_state_percent": {"O 2p": 76, "Bi 6s": 17, "Bi 6p": 3, "Ta 5d": 2, "the rest": 2}, "shares_of_the_lowest_empty_state_percent": {"Ta 5d": 46, "In 5s": 23, "Bi 6p": 10, "O 2p": 9, "In 5p": 1, "the rest": 11}}, "structure": {"cell": {"a": 5.472, "b": 7.705, "c": 7.649, "alpha": 101.53, "beta": 92.48, "gamma": 90.76}, "sites": [["Bi", "1a", 0, 0, 0], ["Bi", "1a", 0.0399, 0.4874, 0.9434], ["Bi", "1a", 0.5339, 0.7375, 0.7045], ["In", "1a", 0.5663, 0.2466, 0.6493], ["Ta", "1a", 0.0381, 0.938, 0.5003], ["Ta", "1a", 0.0585, 0.4324, 0.4807], ["Ta", "1a", 0.503, 0.8035, 0.1697], ["Ta", "1a", 0.5316, 0.303, 0.1474], ["O", "1a", 0.1329, 0.675, 0.5012], ["O", "1a", 0.192, 0.8975, 0.2681], ["O", "1a", 0.2404, 0.2465, 0.995], ["O", "1a", 0.2803, 0.8009, 0.9305], ["O", "1a", 0.2771, 0.4327, 0.7117], ["O", "1a", 0.347, 0.0137, 0.6253], ["O", "1a", 0.3628, 0.3231, 0.3829], ["O", "1a", 0.4224, 0.558, 0.1527], ["O", "1a", 0.5867, 0.0624, 0.1553], ["O", "1a", 0.7207, 0.8275, 0.3706], ["O", "1a", 0.7168, 0.2862, 0.9218], ["O", "1a", 0.7372, 0.7479, 0.9792], ["O", "1a", 0.8029, 0.4847, 0.6606], ["O", "1a", 0.8545, 0.4011, 0.2671], ["O", "1a", 0.8653, 0.928, 0.7198], ["O", "1a", 0.9151, 0.1717, 0.5035]], "relaxed_in": "r²SCAN", "starting_structure": "a calculated one from the Materials Project"}, "ground_state": {"method": "r²SCAN", "program": "our DFT code", "energy_above_hull_meV_per_atom": 29, "magnetic_order": "none"}, "notes_on_the_results": {"notes": ["The remaining notes are on the crystal's structure and ground state.", "Without spin–orbit coupling, a wide gap in r²SCAN of an oxide of Bi is typically within about 10% of the measured edge of absorption."]}, "run_times": {"this_property": ["Our DFT code, r²SCAN single point with density of states (24 atoms, 80 k-points, 640-point k-mesh for the density of states): 2.8 min on 16 vCPUs (AMD EPYC)."]}}